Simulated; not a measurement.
{"formula": "CsAgThS3", "space_group": "Cmcm", "property": "electric field gradients and quadrupole couplings", "method": {"name": "r²SCAN+rVV10", "program": "dft", "known_error": "In our tests on 74 crystals, 83 quadrupole couplings of various elements lay typically 10% from the measured ones, and within 25% four times in five, though small ones can be far off."}, "notes": ["The gradients are for atoms at rest. Vzz is the tensor's principal value of largest size. A coupling is the size of eQVzz/h, for the isotope's tabulated quadrupole moment Q (Stone, IAEA, INDC(NDS)-0833, 2021). A site's number counts its element's sites in the structure's order.", "Spin–orbit coupling is left out, which can move the gradients at and beside Th. In our tests it moved some heavy elements' by next to nothing, and Bi's in Bi₂Se₃ by over half.", "We haven't compared a gradient at Th with measurement, so the known error doesn't cover it.", "The remaining notes are on the crystal's structure and ground state.", "r²SCAN+rVV10 puts Cu's and Ag's filled d levels too high, so such a compound's gap is typically 0.6 to 1.1 eV too narrow, and can close."], "caution": "Some of these results are doubtful; see the notes after them.", "structure": {"cell": {"a": 4.207, "b": 15.063, "c": 10.738}, "sites": [["Cs", "4c", 0, 0.259, 0.25], ["Ag", "4c", 0, 0.5426, 0.25], ["Th", "4a", 0, 0, 0], ["S", "4c", 0, 0.9435, 0.25], ["S", "8f", 0, 0.3801, 0.5433]], "relaxed_in": "r²SCAN+rVV10", "starting_structure": "a calculated one from the Open Quantum Materials Database"}, "values": {"sites": {"Cs": {"Vzz_1e21_V_per_m2": 5.95, "asymmetry": 0.08, "isotope": "133Cs", "quadrupole_coupling_size_MHz": 0.494, "highest_NQR_line_MHz": 0.106}, "Ag": {"Vzz_1e21_V_per_m2": -3.89, "asymmetry": 0.39}, "Th": {"Vzz_1e21_V_per_m2": -16.1, "asymmetry": 0.78, "isotope": "229Th", "quadrupole_coupling_size_MHz": 1212, "highest_NQR_line_MHz": 332}, "S1": {"Vzz_1e21_V_per_m2": -3.9, "asymmetry": 0.94, "Vzz_axis": "along c", "isotope": "33S", "quadrupole_coupling_size_MHz": 6.55, "highest_NQR_line_MHz": 3.73}, "S2": {"Vzz_1e21_V_per_m2": 5.81, "asymmetry": 0.07, "Vzz_axis": "towards a neighbouring Ag", "isotope": "33S", "quadrupole_coupling_size_MHz": 9.75, "highest_NQR_line_MHz": 4.88}}}, "ground_state": {"method": "r²SCAN+rVV10", "program": "dft", "energy_above_hull_meV_per_atom": 0, "magnetic_order": "none"}, "notes_on_the_results": {"notes": ["By Löwdin's projections, S1's p orbital along the axis of Vzz holds 1.56 electrons, and the two across it 1.58 each on average; S2's p orbital along the axis of Vzz holds 1.54 electrons, and the two across it 1.58 each on average. These counts move charge from anions to cations, so they compare only between sites with like neighbours, and to about 0.03 electron. In our tests an imbalance of under 0.2 electron followed the gradient poorly.", "Where the asymmetry is near 1, Vzz's sign and axis say little."]}, "run_times": {"this_property": ["r²SCAN+rVV10 single point with electric field gradients (12 atoms, 120 k-points): 34 s on 4 vCPUs (Intel Xeon).", "r²SCAN+rVV10 single point (12 atoms, 120 k-points): 63 s on 4 vCPUs (Intel Xeon).", "Together these used 6.5 vCPU-minutes."]}}